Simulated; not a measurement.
{"formula": "Ag2WO4", "space_group": "Pnnm", "property": "the gap in a hybrid that is tuned to an exact condition in this crystal", "method": {"name": "an optimally tuned hybrid, starting from the crystal as relaxed in HSE06", "program": "Our DFT code; Quantum ESPRESSO 7.5 and the patched development version 8.0dev_s227 for the tuning; Wannier90 4.0.3", "run_in": "an optimally tuned hybrid with spin–orbit coupling", "in_general": "It is a PBE-based variant of Wing et al.'s hybrid (arXiv:2012.03278). Exact exchange has a share 1/ε∞ at long range. At short range it is tuned until removing an electron from a valence Wannier function costs its level's depth. Elements beyond Ni bring spin–orbit coupling. On 16 simple solids' measured cells, ours missed measured gaps by 0.13 eV on average, 0.4 at worst, allowing for omitted zero-point motion. Quantum ESPRESSO gives the energies, Wannier90 the function, pydefect the images' term and our DFT code the bands. Our own scripts find the share and the function's level and spread, and take spin–orbit coupling and off-mesh edges from a simpler hybrid.", "caveats": ["With r²SCAN's permittivity in place of a hybrid's, this version's gaps lay 0.1 eV under the published method's on average in 16 solids, and 0.3 eV under at most."]}, "notes": ["None of the solids behind this hybrid's stated error has an element beyond Ba, so its error here may be larger."], "caution": "Some of these results are doubtful; see the notes after them.", "values": {"band_gap_by_the_optimally_tuned_hybrid_in_eV": 4.69, "excess_of_the_least_direct_gap_over_the_band_gap_by_the_optimally_tuned_hybrid_in_eV": 0, "tuned_share_of_exact_exchange_at_short_range_in_%": 42.3, "spread_of_the_Wannier_function_that_it's_tuned_on_in_Å²": 0.74}, "structure": {"cell": {"a": 5.931, "b": 10.569, "c": 12.794}, "sites": [["Ag", "2a", 0, 0, 0], ["Ag", "2c", 0, 0.5, 0], ["Ag", "4e", 0, 0, 0.3091], ["Ag", "8h", 0.0025, 0.2489, 0.1686], ["W", "4f", 0, 0.5, 0.3613], ["W", "4g", 0.4946, 0.2602, 0], ["O", "4g", 0.2544, 0.362, 0], ["O", "4g", 0.3449, 0.9132, 0], ["O", "8h", 0.1576, 0.181, 0.393], ["O", "8h", 0.1842, 0.6407, 0.3943], ["O", "8h", 0.1896, 0.4226, 0.2755]], "relaxed_in": "HSE06", "starting_structure": "a calculated one from the Materials Project"}, "notes_on_the_results": {"notes": ["The crystal as relaxed in HSE06 was calculated, with no atom moved, in a hybrid based on PBE whose share of exact exchange changes smoothly with the distance between electrons, from one value to another, and is half-way at 1.3 Å. That distance, set by a range parameter of 0.2 per bohr, is held fixed. Quantum ESPRESSO and Wannier90 tuned the share, and our DFT code gave the bands.", "At long range the share is 20.6%, the inverse of the electronic permittivity, which by perturbation theory in r²SCAN is 4.86, the mean of the principal values 4.71, 4.80 and 5.08.", "The share at short range was tuned on a Wannier function of the topmost isolated valence bands (22 per formula unit). Of the functions nearest to Ag, which make up 48% of the levels near the valence top, it had the highest mean level in a first trial. Its centre is at Ag, and its spread is 0.74 Å². The functions nearest to O make up 52%, and tuning on one of them could move the gap by a few tenths of an eV or more.", "In exact theory, taking an electron out of the highest filled level costs just that level's depth. A solid's bands are too spread out to show whether a hybrid obeys this, so it is asked of the function. In a cell of 112 atoms, with 0.36 eV added for the hole's periodic images, taking the electron out cost 0.69 eV more than the depth at a share of 28%, and 0.06 eV more than the depth at a share of 41%. A straight line through those gives the tuned share, 42.3%. An error of a tenth in the images' term would move that by 0.7 points.", "Band gap in the tuned hybrid, with spin–orbit coupling: 4.69 eV, direct, at Γ. Without the coupling the band gap is 4.71 eV. The change that the coupling makes was found on a coarser k-mesh.", "With no exact exchange and no spin–orbit coupling, r²SCAN gives this structure a gap of 2.20 eV."]}, "run_times": {"this_calculation": ["Our DFT code, r²SCAN single point (56 atoms, 16 k-points): 28 s on 4 vCPUs (AMD EPYC).", "Our DFT code, r²SCAN DFPT permittivity and Born charges with their ground state (56 atoms, 24 k-points, further k-points of its own for the field's response): 5.8 min on 16 vCPUs (Intel Xeon).", "pydefect, image-charge correction: 3 s on 4 vCPUs (AMD EPYC).", "Our DFT code, PBE-based global hybrid single point, 2 runs (56 atoms): 96 s (6 k-points) and 6.2 min (8 k-points) on 32 vCPUs.", "Our DFT code, range-separated hybrid single point, 2 runs (56 atoms): 1.7 min (6 k-points) and 6.5 min (8 k-points) on 32 vCPUs.", "Our DFT code, r²SCAN+SOC single point with band energies (56 atoms, 8 k-points, with a search for the band edges over many further k-points): 89 s on 16 vCPUs (AMD EPYC).", "Our DFT code, PBE-based global hybrid+SOC single point (56 atoms, 6 k-points): 2.2 h on 32 vCPUs (AMD EPYC)."]}}